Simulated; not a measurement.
{"formula": "Ti2PdAl", "space_group": "P4/mmm", "property": "Bader charges", "method": {"name": "r²SCAN, with Bader's analysis of the density", "program": "our DFT code", "known_error": "In our tests on over 100 crystals, our DFT code's and VASP's mean charges of an element differed by 0.01 e in the median, and by about 0.3 e at most, in perchlorates, where our DFT code's match a calculation with all the electrons."}, "notes": ["A Bader charge is not an oxidation state: in a salt it's usually smaller, and in an alloy it also counts how the atoms share the space.", "Our own script averages the atoms' charges, and gives any maximum of the density on a bond between two like atoms of a non-metal or metalloid to those atoms.", "Electrons between the atoms, as in an electride, count as an atom's unless the density has a maximum there.", "The remaining notes are on the crystal's structure and ground state.", "r²SCAN can give a metal moments that are too large, or that the real one lacks, and can choose the wrong order."], "values": {"mean_charges_e": {"Ti": 1.02, "Pd": -2.14, "Al": 0.1}, "mean_basin_volumes_Å3": {"Ti": 11.8, "Pd": 24.6, "Al": 14.8}}, "structure": {"cell": {"a": 3.888, "c": 4.165}, "sites": [["Ti", "2e", 0, 0.5, 0.5], ["Pd", "1a", 0, 0, 0], ["Al", "1c", 0.5, 0.5, 0]], "relaxed_in": "r²SCAN", "starting_structure": "a calculated one from the Alexandria database"}, "ground_state": {"method": "r²SCAN", "program": "our DFT code", "energy_above_hull_meV_per_atom": 6, "magnetic_order": "antiferromagnetic"}, "run_times": {"this_property": ["Our DFT code, r²SCAN single point with Bader charges (8 atoms, 1,728 k-points, spin-polarised): 19 s on 16 vCPUs (AMD EPYC)."]}}